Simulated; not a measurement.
{"formula": "Ni8PdS8", "space_group": "Fm-3m", "property": "band gap", "method": {"name": "HSE06, without phonons or spin–orbit coupling", "program": "dft", "known_error": "In our tests HSE06 closed several narrow gaps, of up to 0.3 eV, and an optical one of 0.75 eV. A zero can also be false where the real crystal has a lower symmetry."}, "notes": ["The calculation keeps the crystal's symmetry, so it could miss a gap that needs orbitals or charges to order, or atoms to pair."], "structure": {"cell": {"a": 10.12}, "sites": [["Ni", "32f", 0.3719, 0.3719, 0.3719], ["Pd", "4a", 0, 0, 0], ["S", "8c", 0.25, 0.25, 0.25], ["S", "24e", 0.2515, 0, 0]], "relaxed_in": "r²SCAN", "starting_structure": "a calculated one from the Open Quantum Materials Database"}, "values": {"band_gap_eV": 0.0}, "ground_state": {"method": "r²SCAN", "program": "dft", "energy_above_hull_meV_per_atom": 23, "band_gap_eV": 0.0, "magnetic_order": "none"}, "run_times": {"this_property": ["HSE06 single point with band energies (17 atoms, 4×4×4 k-mesh, bands at 6 k-points): 3.1 min on 16 vCPUs (AMD EPYC).", "HSE06 single point (17 atoms, 4×4×4 k-mesh): 29 s on 16 vCPUs (AMD EPYC).", "Together these used 58 vCPU-minutes."]}}